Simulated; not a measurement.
{"formula": "MgV3(SO4)6", "space_group": "P1", "property": "band gap and magnetic moments under pressure", "method": {"name": "r²SCAN+U (U = 1 eV on V), from cells of slightly less and more volume with the shape and atoms relaxed, at 0 K", "program": "dft", "known_error": "In our tests of r²SCAN on nine mostly stiff crystals without moments, the gap's dE/d ln V was on average 1.0 eV from the measured one and its dE/dP 7 meV per GPa, though a soft crystal's error per GPa can be many times that, and those tests say nothing of a magnet's slopes."}, "notes": ["The remaining notes are on the crystal's structure and ground state.", "In our tests on oxides, the gap in r²SCAN with a U missed measured ones by 0.5 eV on average, and was about as often too wide as too narrow.", "r²SCAN+U can choose the wrong magnetic order, or give one to a crystal that really has none.", "With a U, an order of the d orbitals can distort a crystal far more than it really does."], "caution": "Some of these results are doubtful; see the notes after them.", "values": {"gap_slope_with_pressure_meV_per_GPa": -3.2, "gap_slope_with_log_volume_eV": 0.16, "least_direct_gap_slope_with_log_volume_eV": -0.15, "log_moment_slope_with_log_volume": 0.14, "hydrostatic_bulk_modulus_GPa": 48.8}, "structure": {"cell": {"a": 8.205, "b": 8.207, "c": 8.84, "alpha": 62.39, "beta": 62.69, "gamma": 60.21}, "sites": [["Mg", "1a", 0, 0, 0], ["V", "1a", 0.2077, 0.2065, 0.382], ["V", "1a", 0.5083, 0.5068, 0.4736], ["V", "1a", 0.7094, 0.7181, 0.8639], ["S", "1a", 0.1038, 0.405, 0.6763], ["S", "1a", 0.3193, 0.8952, 0.1822], ["S", "1a", 0.3959, 0.8198, 0.6783], ["S", "1a", 0.6062, 0.3141, 0.1867], ["S", "1a", 0.8164, 0.1115, 0.6768], ["S", "1a", 0.8979, 0.604, 0.1798], ["O", "1a", 0.0102, 0.0773, 0.5381], ["O", "1a", 0.0259, 0.395, 0.2284], ["O", "1a", 0.0756, 0.2475, 0.8408], ["O", "1a", 0.0774, 0.3875, 0.5309], ["O", "1a", 0.1253, 0.979, 0.1642], ["O", "1a", 0.2409, 0.8328, 0.8453], ["O", "1a", 0.3113, 0.3952, 0.623], ["O", "1a", 0.347, 0.6926, 0.3145], ["O", "1a", 0.3502, 0.0164, 0.2409], ["O", "1a", 0.3773, 0.0168, 0.5429], ["O", "1a", 0.3854, 0.6916, 0.6094], ["O", "1a", 0.3973, 0.3464, 0.2326], ["O", "1a", 0.4718, 0.8777, 0.0091], ["O", "1a", 0.5922, 0.7342, 0.7015], ["O", "1a", 0.6346, 0.3285, 0.3368], ["O", "1a", 0.6522, 0.4708, 0.0229], ["O", "1a", 0.6852, 0.3223, 0.6179], ["O", "1a", 0.6982, 0.6303, 0.3171], ["O", "1a", 0.7294, 0.9826, 0.6941], ["O", "1a", 0.735, 0.1212, 0.1676], ["O", "1a", 0.8345, 0.0783, 0.845], ["O", "1a", 0.8749, 0.6556, 0.0053], ["O", "1a", 0.9708, 0.6013, 0.6955], ["O", "1a", 0.9728, 0.7336, 0.1733]], "relaxed_in": "r²SCAN+U (U = 1 eV on V)", "starting_structure": "a guess, made by putting other elements into another crystal's structure, and relaxing or resizing it with learned potentials"}, "ground_state": {"method": "r²SCAN+U", "program": "dft", "energy_above_hull_meV_per_atom": 0, "band_gap_eV": 0.64, "magnetic_order": "ferromagnetic"}, "notes_on_the_results": {"notes": ["With 2% less and more volume (steps of 0.02 in ln V), and the shape and atoms relaxed, in the same magnetic order, the pressure changes by +1.02 and −0.93 GPa, which is a bulk modulus of 48.8 GPa. Each 1% of volume changes a by 0.34%, b by 0.41% and c by 0.29%, and the angles too.", "The r²SCAN+U gap changes by 0 meV when squeezed and by +6 meV when stretched, so dE/d ln V is 0.16 eV and dE/dP is −3.2 meV per GPa. The two sides differ, so that slope is rough.", "The least direct gap changes by +5 meV when squeezed and by −1 meV when stretched, so its dE/d ln V is −0.15 eV and its dE/dP is 3.0 meV per GPa. The two sides differ, so that slope is rough.", "The integral of the spin density's size, which is 0.16 μB per atom, changes by −0.25% when squeezed and by +0.31% when stretched, so d ln m/d ln V is 0.14. The net moment doesn't change.", "Its elastic constants didn't settle whether the structure is mechanically stable, and these results are for it with its symmetry kept.", "A slope of under 1 eV in the volume is within the method's error, so even its sign is unsure.", "The remaining notes are on the crystal's structure and ground state.", "The crystal's relaxation began in space group R3 with 34 atoms in the primitive cell, and didn't keep that symmetry."]}, "run_times": {"this_property": ["r²SCAN+U relaxation in a fixed cell, 11 runs (34 atoms, 108 k-points, spin-polarised): from 2.2 min (1 step) to 15 min (12 steps) on 16 vCPUs (AMD EPYC), summing to 1.7 h.", "r²SCAN+U single point with band energies, 3 runs (34 atoms, 108 k-points, spin-polarised): from 67 s (bands at 51 k-points) to 2.6 min (bands at 50 k-points) on 16 vCPUs (AMD EPYC), summing to 6.2 min.", "Together these used 28 vCPU-hours."]}}